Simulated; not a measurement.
{"step": "SiClI* → SiCl* + I*", "face": "ScSi(010)", "about": "Part of a network of reactions for the thermal atomic layer deposition of ScSi on itself. The slab was cut from the crystal at rev-vdW-DF2's lattice (a = 3.975, b = 9.870, c = 3.658 Å), and is 7.6 Å thick, with its lowest 50% of atoms held and Sc and Si outermost. In rev-vdW-DF2 it had the lowest surface energy of 26 endings of 9 low-index faces that aren't polar, each in its smallest cell, at chemical potentials midway between those of the film's equilibria with its two neighbouring solids. In rev-vdW-DF2's tests of this slab with Cl, CO and an adatom, a finer k-mesh than the energies' moved an energy of adsorption by up to 0.01 eV (0.6%), a wider cell (where the site was the same) by 0.007 eV (0.3%), and more held layers by 0.02 eV (1.1%), where the percentages are of those energies' mean size. Its low work function can bring the program's warning of density in the vacuum, but 7.5 Å more vacuum moved the energies of HN(CH₃)₂, CH₃ and Br by at most 0.001 eV (0.1% of their binding).", "method": "Plane-wave PAW DFT in our DFT code. rev-vdW-DF2 made the structures and vibrations, from starts that learned potentials proposed, and r²SCAN+rVV10, optB88-vdW and RPBE are single points on those structures. optB88-vdW is close kin to rev-vdW-DF2, so their agreement shows little, and RPBE has no dispersion, so it binds large fragments too weakly. A star marks what is adsorbed. Each fragment is alone in its cell on a clean face, where a film that grows is crowded and rough. Energies are electronic, with no zero-point energy unless they say so. The slab is Sc32Si32, with its lowest 32 atoms held, in a cell of 1.16 nm² by 25 Å, with a dipole correction. Its k-mesh is 2×2 shifted for structures and 3×3 for energies, which are extrapolated from a Gaussian smearing of 0.2 eV. Each energy had a search for lower electronic states. rev-vdW-DF2's also tested for a magnet, and the other methods have spin only where it found one. Wavenumbers are with the slab held still, so by the reduced mass the stretch of a bond to one of its atoms is too low, by up to about half where that atom is much the lighter. Reactants and products are each at their lowest found, and apart, from runs that aren't among those timed here. Atoms count as bonded within 1.22 times the sum of their covalent radii plus 0.1 Å, and hollows of different stacking aren't told apart.", "search": "The learned potential PET-MAD began 18 scans and 40 guesses with the bonds half made, and refined the lowest, which it also tried at 24 other places. Another learned potential climbed from 32 copies of the lowest tops. DFT tried 2 of the lowest paths, and a lower one may exist. Moves between sites and conformers are taken to be faster than the step. One calculator jumped between all these structures, which is the likely cause of any warning on its trajectory's energy.", "known_errors": ["Against 15 barriers of small molecules on Ru, Rh, Ir and NiAl, derived from measurements (three are those of functionals that match molecular beams, one of them RPBE), the mean absolute error was 0.41 eV (46% of the mean size) in rev-vdW-DF2, 0.50 (55%) in r²SCAN+rVV10, 0.35 (39%) in optB88-vdW and 0.16 (18%) in RPBE. On average rev-vdW-DF2 put the 7 from the gas 0.56 eV (77%) too low, the 5 splittings on the surface 0.29 eV (31%) too low and the 3 recombinations 0.28 eV (22%) too high. In rev-vdW-DF2, 29 differences between them of over 0.2 eV (0.87 on average) were 58% off, and 86% had the right sign. So rev-vdW-DF2 missed our pass mark (0.2 eV and 25%, with differences under 50% off and 85% right in sign). RPBE met it. Trends between faces are barely tested. No measured case had a halogen, a precursor or a large ligand, or was on Mo or a silicide.", "A random 162 steps were searched again on PET-MAD alone, about three times as hard and from another seed. In rev-vdW-DF2 its top was over 0.1 eV lower (about 14% of a typical barrier) in 24, and that much higher in 11. Only 10 of the lower ones were converged saddles that lead to the products, and those were at most 0.5 eV lower.", "As a test of the program alone, VASP made r²SCAN+rVV10 single points on the same structures for 1099 steps of smaller fragments without spin. Its barriers differed from our DFT code's by a mean 0.004 eV (0.6% of their mean size), and by at most 0.03."], "outcome": "The top is a saddle that was converged on DFT's forces, with a negative curvature along its mode. DFT relaxations from its two sides gave the structures before and after it. Those could stop at 0.05 eV/Å, so either may be a shelf and no true minimum.", "top_above_the_reactants_eV": {"r²SCAN+rVV10": 0.28, "optB88-vdW": 0.2, "RPBE": 0.21}, "reaction_energy_eV": {"rev-vdW-DF2": -1.5, "r²SCAN+rVV10": -1.61, "optB88-vdW": -1.56, "RPBE": -1.4, "range": "0.21 eV, 14% of their mean size (0.11 eV without RPBE)", "signs": "agree"}, "rates": {"about": "By transition-state theory, at kT/h over the highest in free energy of the top and the two sides, with no tunnelling, diffusion or count of equivalent paths. Where two fragments meet, a constant is per site, and is to be multiplied by both coverages. The adsorbate's atoms vibrate harmonically on a rigid slab, with imaginary modes and those under 50 cm⁻¹ raised to that, which understates the entropy of what is loosely bound.", "°C": [200, 300, 400], "forward": {"rev-vdW-DF2_zero_point_change_to_the_top_eV": -0.01, "rev-vdW-DF2_prefactor_over_the_top_at_300_°C_per_s": "5.5e+12", "log10_rate_constant_per_s": {"rev-vdW-DF2": [10.4, 10.8, 11.1], "r²SCAN+rVV10": [9.8, 10.4, 10.7], "optB88-vdW": [10.7, 11.1, 11.3], "RPBE": [10.6, 10.9, 11.2], "range": [0.9, 0.7, 0.6], "range_without_RPBE": [0.9, 0.7, 0.6]}}, "backward": {"rev-vdW-DF2_zero_point_change_to_the_top_eV": -0.01, "rev-vdW-DF2_prefactor_over_the_top_at_300_°C_per_s": "7.2e+12", "log10_rate_constant_per_s": {"rev-vdW-DF2": [-5.5, -2.3, 0.0], "r²SCAN+rVV10": [-7.2, -3.7, -1.2], "optB88-vdW": [-5.8, -2.5, -0.2], "RPBE": [-4.2, -1.2, 0.9], "range": [3.0, 2.5, 2.1], "range_without_RPBE": [1.7, 1.4, 1.2]}}}, "in_rev-vdW-DF2": {"apart": {"SiClI*": "Si to 2 Sc and 1 Si; I to 2 Sc", "I*": "I to 2 Sc", "SiCl*": "Si to 2 Sc and 1 Si; Cl to 2 Sc"}, "along_the_path": {"before": {"eV_against_the_top_on_the_structures_mesh": -0.04, "parting_Si2–I3_Å": 2.84, "bonded": "Si to 2 Sc and 1 Si; I to 2 Sc"}, "top": {"eV_against_the_top_on_the_structures_mesh": 0.0, "parting_Si2–I3_Å": 3.23, "bonded": "Si to 2 Sc and 1 Si; I to 2 Sc"}, "after": {"eV_against_the_top_on_the_structures_mesh": -1.43, "parting_Si2–I3_Å": 4.96, "bonded": "Cl to 2 Sc; Si to 4 Sc and 1 Si; I to 2 Sc"}}, "at_the_top": {"bonds_to_the_slab_Å": {"Si2–Sc(s)": [2.71, 2.71], "Si2–Si(s)": [2.81], "I3–Sc(s)": [3.06, 3.06]}, "own_bonds_Å": {"Cl1–Si2": 2.17}, "bader_charge_e": -1.33, "bader_charges_e": {"Cl1": -0.75, "Si2": 0.05, "I3": -0.63}, "work_function_eV": {"clean": 2.93, "with_it": 4.41}, "d_band_centre_of_the_bonded_atoms_when_clean_eV": 1.38, "largest_move_of_a_slab_atom_Å": 0.22, "wavenumbers_cm-1": "57i 35 36 45 50 91 145 216 406", "structure_Å": "Cl1 0.00 0.00 3.81; Si2 -0.65 -0.69 1.85; I3 -2.78 -3.01 2.59; Si(s) -1.63 -1.75 -0.55; Sc(s) 1.06 -1.81 0.07; Sc(s) -1.90 0.92 0.07; Sc(s) -4.23 -1.82 0.17; Sc(s) -1.48 -4.35 0.17"}}, "run_times": ["a search for a fragment's poses with the learned potential PET-MAD (67 atoms): 551 s on 16 vCPUs (Intel Xeon).", "a search for a step's saddles with the learned potential PET-MAD (67 atoms): 560 s on 16 vCPUs (AMD EPYC).", "rev-vdW-DF2 search for a saddle and its ends in our DFT code, with the learned potential PET-MAD choosing the steps, 2 runs (67 atoms): 222 to 737 s each on 16 vCPUs (AMD EPYC, Intel Xeon).", "rev-vdW-DF2 relaxation of a slab in our DFT code (64 atoms): 66 s on 16 vCPUs (Intel Xeon).", "rev-vdW-DF2 single point on a slab in our DFT code, with a search for lower electronic states, 3 runs (64 to 67 atoms): 26 to 265 s each on 16 vCPUs (AMD EPYC, Intel Xeon).", "r²SCAN+rVV10 single point on a slab in our DFT code, with a search for lower electronic states, 2 runs (64 to 67 atoms): 99 to 354 s each on 16 vCPUs (AMD EPYC, Intel Xeon).", "optB88-vdW single point on a slab in our DFT code, with a search for lower electronic states, 2 runs (64 to 67 atoms): 34 to 99 s each on 16 vCPUs (AMD EPYC, Intel Xeon).", "RPBE single point on a slab in our DFT code, with a search for lower electronic states, 2 runs (64 to 67 atoms): 45 to 48 s each on 16 vCPUs (Intel Xeon).", "searches for saddles and their ends with a learned potential, and not DFT (67 atoms): 30 s on one shared H100.", "rev-vdW-DF2 force constants of an adsorbate by finite differences in our DFT code (67 atoms): 184 s on 16 vCPUs (AMD EPYC)."]}